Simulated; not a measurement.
{"formula": "Bi2NiMnO6", "space_group": "R3", "property": "magnetic ordering temperature, exchange couplings and magnons", "method": {"name": "r²SCAN+U (U = 2.4 eV on Ni and 1.7 eV on Mn) fit to collinear orders' energies, with a classical Monte Carlo", "program": "The DFT code and UppASD 6.0.2", "known_error": "On oxides and fluorides with a U it was mostly too low, and came within a quarter of the measured ordering temperature for 7 of 9 in our first test but only 1 of 11 in a second, where it gave 0.1 to 2 times the measured one, and it was far too high for a ferromagnetic iodide."}, "notes": ["The couplings are from the energies of collinear orders, with the relaxed crystal held. 17 runs were made, in cells of up to 20 atoms. The k-meshes have 32 to 64 points.", "The magnons are from linear spin-wave theory without anisotropy.", "The Curie–Weiss temperature is much rougher than an ordering temperature, and can have the wrong sign where couplings compete.", "A coupling's neighbours are the number of such pairs that an atom of its first site has, on average.", "With a U the couplings and magnons may still be too strong. Classical spins order too low, which can hide that in the temperature.", "The values leave out spin–orbit coupling.", "The remaining notes are on the crystal's structure and ground state.", "In our tests on oxides, the gap in r²SCAN with a U missed measured ones by 0.5 eV on average, and was about as often too wide as too narrow.", "r²SCAN+U can choose the wrong magnetic order, or give one to a crystal that really has none."], "caution": "The crystal's structure or ground state is in some doubt; see the notes after the results.", "values": {"curie_temperature_K": 149, "mean_field_temperature_K": 221, "curie_weiss_temperature_K": 204, "model_keeps_the_order": true, "magnon_bandwidth_meV": 102, "spin_wave_stiffness_meV_Å2": 87, "exchange_stiffness_pJ_per_m": 1.5, "mean_spins_with_what_they_induce_μB": {"Ni": 2.0, "Mn": 3.0}, "chief_couplings": [{"pair": "Ni–Mn", "distance_Å": 3.86, "neighbours": 3, "J_meV": 10.1}, {"pair": "Ni–Mn", "distance_Å": 3.94, "neighbours": 3, "J_meV": 10.3}, {"pair": "Mn–Mn", "distance_Å": 5.51, "neighbours": 6, "J_meV": -0.32}, {"pair": "Mn–Mn", "distance_Å": 7.8, "neighbours": 6, "J_meV": -0.22}, {"pair": "Ni–Ni", "distance_Å": 5.51, "neighbours": 12, "J_meV": 0.31}, {"pair": "Ni–Ni", "distance_Å": 7.8, "neighbours": 6, "J_meV": -1.5}]}, "measured": ["Measured on Bi2NiMnO6 (C2): Curie temperature 140 K (bulk).", "Measured on Bi2NiMnO6 (C2): Curie temperature 140 K (by SQUID magnetometry, on a polycrystal).", "Measured on Bi2NiMnO6 (C2): Curie-Weiss temperature 140 K (roughly, from the magnetic susceptibility, on a polycrystal)."], "structure": {"cell": {"a": 5.507, "c": 13.533}, "sites": [["Bi", "3a", 0, 0, 0], ["Bi", "3a", 0, 0, 0.4987], ["Ni", "3a", 0, 0, 0.2246], ["Mn", "3a", 0, 0, 0.7196], ["O", "9b", 0.1052, 0.336, 0.7921], ["O", "9b", 0.1132, 0.7511, 0.2964]], "relaxed_in": "r²SCAN+U (U = 2.4 eV on Ni and 1.7 eV on Mn)", "starting_structure": "a calculated one from the Open Quantum Materials Database"}, "ground_state": {"method": "r²SCAN+U", "program": "dft", "energy_above_hull_meV_per_atom": 17, "magnetic_order": "ferromagnetic"}, "notes_on_the_results": {"notes": ["They are fitted to E = −Σ J e·e over pairs of unit vectors, so a positive J favours parallel spins. There are 10 couplings, out to 7.8 Å, which take in those of longer bonds. Of the couplings, 3 are too small to tell from none, and taken as none. The fit has no separate term for 2 bonds within that reach, the shortest at 6.77 Å, so their couplings are either missing or taken in by others. The fit misses the energies by 0.29 meV per spin, where those energies span 61 meV per spin.", "All of one atom's couplings add up to: Ni +56.1, Mn +58.0 meV.", "In the model this order is stable against every small turn, so no spiral, canting or other order lies lower.", "With the same couplings, quantum spins that all had one S would have mean-field and Curie–Weiss temperatures (S + 1)/S times as large as these classical ones. But the model's moments differ in size, and if the real spins do too, no such factor holds.", "The remaining notes are on the crystal's structure and ground state.", "The gap depends on the magnetic order: on the k-points of the final runs in r²SCAN+U, an order with opposed spins at +17.9 meV per Ni or Mn atom has a gap about 0.3 eV wider than the given order's."]}, "run_times": {"this_property": ["r²SCAN+U single point, 7 runs (spin-polarised): from 9 s (10 atoms, 4×4×4 k-mesh) to 27 s (20 atoms, 32 k-points) on 4 vCPUs, summing to 1.9 min.", "r²SCAN+U single point, 10 runs (20 atoms, spin-polarised): from 8 s to 13 s (both of those: 32 k-points) on 16 vCPUs (AMD EPYC), summing to 1.8 min.", "UppASD, classical Heisenberg Monte Carlo temperature scan with the model's ground state and spin waves (2 spins and 21 couplings per cell, supercells of some thousands of spins): 39 s on 16 vCPUs (AMD EPYC).", "Together these used 47 vCPU-minutes."]}}